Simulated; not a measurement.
{"formula": "TiGe2", "space_group": "Fddd", "property": "dilute substitutional solute", "of": {"solute": "In"}, "method": {"name": "r²SCAN supercell, relaxed in a fixed cell and corrected for its strain", "program": "dft", "known_error": "In pure non-magnetic metals, plain r²SCAN missed 22 measured heats of solution by 0.13 eV on average and up to 0.5, 32 changes of volume by 0.6 Å³ and up to 3.8, with transition metals' the worst, and 18 bindings with a vacancy by 0.07 eV and up to 0.2, and all three heats at saturation were 0.3 to 0.7 eV too high; no compound was checked."}, "notes": ["One atom of In took the place of one of Ge or Ti in a supercell of 48 atoms that repeats every 10.0 Å, and the atoms were relaxed in the fixed cell. Each of two unlike sites was calculated.", "No site between the atoms was calculated. Each relaxation kept its starting symmetry, so a lower form with less would have been missed. Zero-point motion and the entropy of vibrations are left out.", "The remaining notes are on the crystal's structure and ground state.", "A real form can lie above another if it is made at high pressure or temperature. DFT can also misrank two forms, as r²SCAN puts rutile above anatase, and hcp Co above bcc."], "caution": "The crystal's structure or ground state is in some doubt; see the notes after the results.", "values": {"replaces": "Ge", "heat_of_solution_from_its_element_eV": 0.77, "chemical_potential_of_the_replaced_atom_for_that_heat_from_its_element_eV": 0.0, "heat_of_solution_at_saturation_eV": 0.77, "change_of_volume_Å3_per_solute_atom": 8.4}, "structure": {"origin_choice": 2, "cell": {"a": 5.031, "b": 8.618, "c": 8.755}, "sites": [["Ti", "8a", 0.125, 0.125, 0.125], ["Ge", "16f", 0.125, 0.4572, 0.125]], "relaxed_in": "r²SCAN", "starting_structure": "a calculated one from the Materials Project"}, "ground_state": {"method": "r²SCAN", "program": "dft", "energy_above_hull_meV_per_atom": 48, "magnetic_order": "none"}, "notes_on_the_results": {"notes": ["Its heat of solution on Ge is 0.77 eV, counted from tetragonal In (space group I4/mmm). That is for the growth of the host that favours the solute most, with a chemical potential, counted from the element at 0 K, of 0.00 eV for Ge, in equilibrium with solid Ti₅Ge₄ from the Materials Project. It would be 2.64 eV on Ti, in the growth that favours each. None of the compounds of In that were calculated would form first in that growth, so the heat at saturation is the same. The higher that is, the less dissolves. The host lies 48 meV per atom above its competing phases, which set the chemical potentials. Its own atoms' are on average that much higher, and one element's may be several times that, which would shift the heats.", "Relaxing moves the nearest atoms: 5 Ti by 0.08 Å outwards on average; 5 Ge by 0.03 Å outwards on average. By the cell's stress and the host's bulk modulus, each atom of In would swell the crystal by 8.4 Å³, or 53% of a mean atom's volume. For the fixed cell's strain, 0.02 eV has been taken off its energy there. No moment was put on the solute.", "The remaining notes are on the crystal's structure and ground state.", "Another structure of this formula, one built by analogy with a form of HfGe₂, in space group Cmcm, lies 10 meV per atom below the crystal."]}, "run_times": {"this_property": ["Choice of a supercell: 3 s on 16 vCPUs (AMD EPYC).", "r²SCAN single point, 3 runs (6 atoms, 12×12×12 k-mesh): 22 to 30 s each on 4 vCPUs (AMD EPYC), summing to 79 s.", "r²SCAN single point, 4 runs (48 atoms): from 48 s (3×3×3 k-mesh, spin-polarised) to 3.2 min (6×6×6 k-mesh) on 16 vCPUs (AMD EPYC), summing to 8.1 min.", "r²SCAN relaxation in a fixed cell, 4 runs (48 atoms, 3×3×3 k-mesh): from 41 s (4 steps) to 60 s (5 steps) on 16 vCPUs (AMD EPYC), summing to 3.4 min.", "Together these used 3.1 vCPU-hours.", "Its runs, timed or not, include those on the perfect crystal, but not any shared ones behind its elements' energies and its competing phases."]}}